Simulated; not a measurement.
{"formula": "Cs2Rb2CdSb2", "space_group": "R-3m", "property": "band gap", "method": {"name": "HSE06, without phonons or spin–orbit coupling, but for the values that name the coupling", "program": "dft", "known_error": "In our tests on 150 semiconductors to which it gave 1 to 4 eV, HSE06 missed the measured gap by 0.3 eV on average, and was up to about 1 eV too narrow in ionic ones."}, "notes": ["The change that spin–orbit coupling makes to the gap is from HSE06 made self-consistent with it.", "Coordinates of k are in the reciprocal axes of the conventional cell."], "structure": {"cell": {"a": 6.315, "c": 31.448}, "sites": [["Cs", "6c", 0, 0, 0.206], ["Rb", "6c", 0, 0, 0.381], ["Cd", "3a", 0, 0, 0], ["Sb", "6c", 0, 0, 0.0842]], "relaxed_in": "r²SCAN+rVV10", "starting_structure": "a calculated one from the Open Quantum Materials Database"}, "values": {"band_gap_eV": 1.27, "gap_type": "indirect", "valence_top_at": "zone-boundary point k = (0.5, 0, 0.5)", "conduction_bottom_at": "Γ", "least_direct_gap_eV": 1.45, "least_direct_gap_at": "Γ", "band_gap_with_spin_orbit_eV": 1.25, "gap_type_with_spin_orbit": "indirect, but nearly direct", "least_direct_gap_with_spin_orbit_eV": 1.27}, "ground_state": {"method": "r²SCAN+rVV10", "program": "dft", "energy_above_hull_meV_per_atom": 7, "band_gap_eV": 0.96, "band_gap_with_spin_orbit_eV": 0.94, "magnetic_order": "none"}, "run_times": {"this_property": ["HSE06 single point with band energies, 2 runs (7 atoms): 7 s (16 k-points, bands at 1 k-point) and 24 s (49 k-points, bands at 3 k-points) on 16 vCPUs.", "HSE06+SOC single point with band energies (7 atoms, 16 k-points, bands at 1 k-point): 76 s on 16 vCPUs (Intel Xeon).", "Together these used 29 vCPU-minutes."]}}